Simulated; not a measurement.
{"formula": "BaPd2Sn2", "space_group": "P2_1/m", "property": "electric field gradients and quadrupole couplings", "method": {"name": "r²SCAN", "program": "our DFT code", "known_error": "In our tests on 74 crystals, 83 quadrupole couplings of various elements lay typically 10% from the measured ones, and within 25% four times in five, though small ones can be far off."}, "notes": ["The gradients are for atoms at rest. Vzz is the tensor's principal value of largest size. A coupling is the size of eQVzz/h, for the isotope's tabulated quadrupole moment Q (Stone, IAEA, INDC(NDS)-0833, 2021). A site's number counts its element's sites in the structure's order.", "Spin–orbit coupling is left out, which can move the gradients at and beside Sn. In our tests it moved some heavy elements' by next to nothing, and Bi's in Bi₂Se₃ by over half."], "caution": "Some of these results are doubtful; see the notes after them.", "structure": {"cell": {"a": 4.843, "b": 4.776, "c": 10.611, "beta": 92.14}, "sites": [["Ba", "2e", 0.2352, 0.25, 0.2467], ["Pd", "2e", 0.264, 0.25, 0.6287], ["Pd", "2e", 0.8056, 0.25, 0.0028], ["Sn", "2e", 0.2922, 0.25, 0.8896], ["Sn", "2e", 0.7535, 0.25, 0.5003]], "relaxed_in": "r²SCAN", "starting_structure": "a calculated one from the Open Quantum Materials Database"}, "values": {"sites": {"Ba": {"Vzz_1e21_V_per_m2": 1.43, "asymmetry": 0.5, "Vzz_axis": "towards a neighbouring Sn", "isotope": "137Ba", "quadrupole_coupling_size_MHz": 8.17, "highest_NQR_line_MHz": 4.25}, "Pd1": {"Vzz_1e21_V_per_m2": -1.35, "asymmetry": 0.42, "isotope": "105Pd", "quadrupole_coupling_size_MHz": 21.5, "highest_NQR_line_MHz": 6.24}, "Pd2": {"Vzz_1e21_V_per_m2": 9.34, "asymmetry": 0.22, "isotope": "105Pd", "quadrupole_coupling_size_MHz": 149, "highest_NQR_line_MHz": 44.3}, "Sn1": {"Vzz_1e21_V_per_m2": -6.08, "asymmetry": 0.84}, "Sn2": {"Vzz_1e21_V_per_m2": -13.8, "asymmetry": 0.09}}}, "ground_state": {"method": "r²SCAN", "program": "our DFT code", "energy_above_hull_meV_per_atom": 0, "magnetic_order": "none"}, "notes_on_the_results": {"notes": ["The gradient at Pd1 and Pd2 is what is left of large parts that cancel. In our repeats of gradients over 0.3 × 10²¹ V/m² that passed our other checks, our DFT code's and VASP's sizes differed by over a quarter at 3 of 36 sites of Pd and 12 of 55 of Pt.", "At Pd1, Pd2, Sn1 and Sn2, a coarser mesh of k-points may change the gradient by up to a quarter, or by 0.04 × 10²¹ V/m² where it is small.", "Where the asymmetry is near 1, Vzz's sign and axis say little."]}, "run_times": {"this_property": ["Our DFT code, r²SCAN single point with electric field gradients, 2 runs (10 atoms): 27 s (756 k-points) and 57 s (1,690 k-points) on 16 vCPUs (Intel Xeon)."]}}